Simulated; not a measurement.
{"formula": "CaAuBi", "space_group": "F-43m", "property": "relaxed structure and formation energy", "method": {"name": "r²SCAN+rVV10", "program": "our DFT code", "known_error": "On compounds with a large volume per atom in our tests, it missed measured formation enthalpies by 0.06 eV per atom and volumes by 1.7% on average."}, "notes": ["A learned potential took the relaxation's first steps, and DFT finished it. No distortion of lower symmetry was looked for, except any that an order of spins or orbitals brings, so the crystal may be unstable against one.", "The values with spin–orbit coupling rest on a further run, with no atom moved. All the others leave it out. In our tests on six compounds, our DFT code and VASP differed by 0.01 eV per atom on average in the coupling's effect on the formation energy.", "The hull is built from a list of measured and predicted phases of these elements, in the same method. Most of those were relaxed by a learned potential and then loosely by DFT, which in a few left the potential's cell as it was.", "In our tests the cohesive energies of 22 transition metals missed by 0.4 eV per atom on average, and a compound carries its elements' errors in proportion.", "Without spin–orbit coupling, which lowers free atoms of Tl, Pb, Bi and Po, the cohesive energy is too high.", "The states at the Fermi level are averaged over about 0.1 eV.", "The formation energy is relative to fcc Ca, fcc Au and rhombohedral Bi."], "values": {"formation_energy_eV_per_atom": -0.794, "energy_above_hull_meV_per_atom": 0, "cohesive_energy_eV_per_atom": 3.65, "band_gap_eV": 0.0, "states_at_fermi_level_per_eV_per_atom": 0.09, "unenhanced_sommerfeld_coefficient_mJ_per_K2_per_mol_of_atoms": 0.21, "density_g_per_cm3": 9.15, "volume_Å3_per_atom": 26.98, "magnetic_order": "none", "formation_energy_with_spin_orbit_eV_per_atom": -0.782, "band_gap_with_spin_orbit_eV": 0.0, "states_at_fermi_level_with_spin_orbit_per_eV_per_atom": 0.09, "dimensions_of_bonding": 3, "is_polar": false, "nearest_neighbours_Å": {"Au–Bi": 2.97, "Ca–Au": 2.97}, "neighbours": {"Ca": "4 Au at 2.97 Å and 6 Bi at 3.43 Å", "Au": "4 Ca at 2.97 Å and 4 Bi at 2.97 Å", "Bi": "4 Au at 2.97 Å and 6 Ca at 3.43 Å"}, "lowest_mixture_of_other_formulas": [{"formula": "Ca2Au2Bi", "space_group": "Cmmm", "share_of_atoms": 0.833, "formation_energy_eV_per_atom": -0.84, "structure_is_from": "OQMD"}, {"formula": "Bi", "share_of_atoms": 0.167}], "energy_above_that_mixture_meV_per_atom": -94}, "measured": ["Measured at an unlisted temperature: a = 6.851 Å (Iandelli, Revue de Chimie Minerale 24, 28, 1987; COD 1510599). The relaxed volume is 0.7% larger.", "Measured: volume 26.80 Å³/atom (diffraction)."], "structure": {"cell": {"a": 6.866}, "sites": [["Ca", "4a", 0, 0, 0], ["Au", "4c", 0.25, 0.25, 0.25], ["Bi", "4b", 0.5, 0.5, 0.5]], "relaxed_in": "r²SCAN+rVV10", "before_relaxation": {"source": "a measured one from the Crystallography Open Database", "space_group": "F-43m", "cell": {"a": 6.851}, "sites": [["Ca", "4a", 0, 0, 0], ["Au", "4c", 0.25, 0.25, 0.25], ["Bi", "4b", 0.5, 0.5, 0.5]]}}, "notes_on_the_results": {"notes": ["Learned potentials relaxed some other structures of this formula and put them higher, and DFT didn't calculate them, so one may still be lower. The nearest are in space groups P6_3mc and P6_3/mmc, and are estimated to lie about 35 and 80 meV per atom higher.", "The relaxed crystal is itself among the listed phases, one from the Materials Project, and the Materials Project or the COD lists a sample in its space group.", "No lower state came from starting with parallel spins.", "It has no gap, as the valence and conduction bands overlap, by at least 0.35 eV.", "With spin–orbit coupling it has no gap, as the valence and conduction bands overlap by at least 0.83 eV. Without it there is none, as they overlap by at least 0.35 eV. The two overlaps come from different k-points, so a change in them needn't all be the coupling's."]}, "run_times": {"relaxation_and_ground_state": ["Our DFT code, r²SCAN+rVV10 single point, 4 runs (3 atoms): from 4 s (432 k-points, light settings) to 15 s (432 k-points, spin-polarised, light settings) on 4 vCPUs (Intel Xeon), summing to 38 s.", "Our DFT code, r²SCAN+rVV10 relaxation, 2 runs (3 atoms): 26 s (8×8×8 k-mesh, 5 steps) and 48 s (14×14×14 k-mesh, 4 steps) on 4 vCPUs (Intel Xeon).", "Our DFT code, r²SCAN+rVV10 single point with band energies, 3 runs (3 atoms, 8×8×8 k-mesh): from 7 s (bands at 9 k-points) to 22 s (bands at 299 k-points) on 4 vCPUs (Intel Xeon), summing to 40 s.", "Our DFT code, r²SCAN+rVV10 single point with density of states (3 atoms, 12×12×12 k-mesh): 12 s on 4 vCPUs (Intel Xeon).", "Our DFT code, r²SCAN+rVV10+SOC single point with density of states (3 atoms, 12×12×12 k-mesh): 28 s on 16 vCPUs (AMD EPYC).", "Our DFT code, r²SCAN+rVV10+SOC single point with band energies (3 atoms, 12×12×12 k-mesh, bands at 8 k-points): 20 s on 16 vCPUs (AMD EPYC).", "Together these used 24 vCPU-minutes."]}}